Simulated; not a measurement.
{"formula": "Ca2Ga2Al5", "space_group": "P4/mmm", "property": "Bader charges", "method": {"name": "r²SCAN, with Bader's analysis of the density", "program": "our DFT code", "known_error": "In our tests on over 100 crystals, our DFT code's and VASP's mean charges of an element differed by 0.01 e in the median, and by about 0.3 e at most, in perchlorates, where our DFT code's match a calculation with all the electrons."}, "notes": ["Sites are numbered by element in the order of the structure's list, and are given only where an element's atoms differ by 0.05 e or more.", "A Bader charge is not an oxidation state: in a salt it's usually smaller, and in an alloy it also counts how the atoms share the space.", "Our own script averages the atoms' charges, and gives any maximum of the density on a bond between two like atoms of a non-metal or metalloid to those atoms.", "Electrons between the atoms, as in an electride, count as an atom's unless the density has a maximum there."], "structure": {"cell": {"a": 4.172, "c": 10.199}, "sites": [["Ca", "1a", 0, 0, 0], ["Ca", "1b", 0, 0, 0.5], ["Ga", "2h", 0.5, 0.5, 0.3801], ["Al", "1c", 0.5, 0.5, 0], ["Al", "4i", 0, 0.5, 0.2223]], "relaxed_in": "r²SCAN", "starting_structure": "a calculated one from the Alexandria database"}, "values": {"mean_charges_e": {"Ca": 1.27, "Ga": -1.65, "Al": 0.15}, "charges_of_unlike_sites_e": {"Ca1": 1.15, "Ca2": 1.38, "Al1": -0.26, "Al2": 0.26}, "mean_basin_volumes_Å3": {"Ca": 13.6, "Ga": 28.3, "Al": 18.8}}, "ground_state": {"method": "r²SCAN", "program": "our DFT code", "energy_above_hull_meV_per_atom": 86, "magnetic_order": "none"}, "run_times": {"this_property": ["Our DFT code, r²SCAN single point with Bader charges (9 atoms, 486 k-points): 20 s on 4 vCPUs (AMD EPYC)."]}}